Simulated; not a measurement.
{"formula": "NiPt", "space_group": "I4_1/amd", "property": "relaxed structure and formation energy", "method": {"name": "r²SCAN", "program": "dft", "known_error": "On magnetic metals in our tests, it missed measured formation enthalpies by 0.08 eV per atom and volumes by 2% on average. Its competing phases and elements may have used one too. Put on one zero, their energies agreed within 0.13 meV per atom in nine of ten, but about one magnetic run in fifty ended in another state."}, "notes": ["A learned potential took the relaxation's first steps, and DFT finished it. No distortion of lower symmetry was looked for, except any that an order of spins or orbitals brings, so the crystal may be unstable against one.", "The values with spin–orbit coupling rest on a further run, with no atom moved and the spins started along c. All the others leave it out.", "The hull is built from a list of measured and predicted phases of these elements, in the same method. Most of those were relaxed by a learned potential and then loosely by DFT, which in a few left the potential's cell as it was.", "In our tests the cohesive energies of 22 transition metals missed by 0.4 eV per atom on average, and a compound carries its elements' errors in proportion.", "The states at the Fermi level are averaged over about 0.1 eV.", "The formation energy is relative to ferromagnetic fcc Ni and fcc Pt.", "r²SCAN can give a metal moments that are too large, or that the real one lacks, and can choose the wrong order."], "values": {"formation_energy_eV_per_atom": -0.093, "energy_above_hull_meV_per_atom": 39, "cohesive_energy_eV_per_atom": 5.26, "band_gap_eV": 0.0, "states_at_fermi_level_per_eV_per_atom": 1.05, "unenhanced_sommerfeld_coefficient_mJ_per_K2_per_mol_of_atoms": 2.47, "density_g_per_cm3": 16.03, "volume_Å3_per_atom": 13.14, "magnetic_order": "ferromagnetic", "kind_of_order_is_decided_in_this_method": true, "net_moment_μB_per_formula_unit": 1.27, "formation_energy_with_spin_orbit_eV_per_atom": -0.088, "band_gap_with_spin_orbit_eV": 0.0, "states_at_fermi_level_with_spin_orbit_per_eV_per_atom": 1.1, "dimensions_of_bonding": 3, "is_polar": false, "nearest_neighbours_Å": {"Ni–Pt": 2.62}, "neighbours": {"Ni": "8 Pt (4 at 2.62 and 4 at 2.66 Å) and 4 Ni at 2.66 Å [cuboctahedron]", "Pt": "8 Ni (4 at 2.62 and 4 at 2.66 Å) and 4 Pt at 2.66 Å [cuboctahedron]"}, "lowest_mixture_of_other_formulas": [{"formula": "Ni4Pt3", "space_group": "Immm", "share_of_atoms": 0.636, "formation_energy_eV_per_atom": -0.113, "structure_is_from": "Alexandria"}, {"formula": "Ni3Pt5", "space_group": "P4/mmm", "share_of_atoms": 0.364, "formation_energy_eV_per_atom": -0.125, "structure_is_from": "Alexandria"}], "energy_above_that_mixture_meV_per_atom": 25}, "measured": ["Measured on Pt0.5Ni0.5 (alloy, disordered fcc, Fm-3m): Sommerfeld coefficient 12.81 mJ/(K²·mol of atoms) (polycrystal, disordered, low-temperature specific heat).", "Measured on Pt0.5Ni0.5 (alloy, disordered fcc, Fm-3m): band gap 0 eV (a metal, no gap).", "Measured on NiPt (P4/mmm): formation enthalpy -19 kJ/mol (298 K, calorimetry).", "Measured on NiPt (disordered, Fm-3m): saturation moment per atom 0.25 μB (disordered, vibrating sample magnetometer).", "Measured on Ni0.5Pt0.5 (alloy, Fm-3m): saturation moment per atom 0.22 μB (average moment per atom)."], "structure": {"origin_choice": 2, "cell": {"a": 3.712, "c": 7.631}, "sites": [["Ni", "4a", 0, 0.75, 0.125], ["Pt", "4b", 0, 0.25, 0.375]], "relaxed_in": "r²SCAN", "before_relaxation": {"source": "a calculated one from the Alexandria database", "space_group": "I4_1/amd", "origin_choice": 2, "cell": {"a": 3.747, "c": 7.685}, "sites": [["Ni", "4a", 0, 0.75, 0.125], ["Pt", "4b", 0, 0.25, 0.375]]}}, "notes_on_the_results": {"notes": ["The crystal lies 39 meV per atom above another structure of this formula, one from the Materials Project in space group P4/mmm. That structure has a formation energy of −0.132 eV per atom and 13.1 Å³ per atom, and is listed with 2 atoms in its primitive cell. On its own mesh of k-points, that structure's gap is zero in r²SCAN. The Materials Project or the COD lists a sample in that space group."]}, "run_times": {"relaxation_and_ground_state": ["The learned potential PET-OMat, first guess at the structure, which DFT may not use (4 atoms): 8 s on 4 vCPUs (AMD EPYC).", "r²SCAN single point, 8 runs: from 6 s (4 atoms, 200 k-points, spin-polarised) to 15 s (8 atoms, 432 k-points, spin-polarised, light settings) on 4 vCPUs (AMD EPYC), summing to 81 s.", "r²SCAN single point, 8 runs (spin-polarised): from 6 s (8 atoms, 512 k-points, light settings) to 16 s (16 atoms, 216 k-points, light settings) on 16 vCPUs (AMD EPYC), summing to 72 s.", "r²SCAN relaxation (4 atoms, 800 k-points, spin-polarised, 5 steps): 13 s on 4 vCPUs (AMD EPYC).", "r²SCAN relaxation, 2 runs (spin-polarised): 11 s (4 atoms, 3,888 k-points, 4 steps) and 13 s (8 atoms, 400 k-points, 5 steps) on 16 vCPUs (AMD EPYC).", "r²SCAN single point, 2 runs (4 atoms, 864 k-points, spin-polarised, light settings): 15 to 22 s each on 4 vCPUs (AMD EPYC).", "r²SCAN single point with band energies (4 atoms, 3,888 k-points, bands at 336 k-points, spin-polarised): 12 s on 16 vCPUs (AMD EPYC).", "r²SCAN single point with density of states (4 atoms, 3,456 k-points, spin-polarised): 10 s on 16 vCPUs (AMD EPYC).", "r²SCAN+SOC single point with density of states (4 atoms, 3,456 k-points): 94 s on 16 vCPUs (AMD EPYC).", "Together these used 66 vCPU-minutes."]}}